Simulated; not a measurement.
{"formula": "Li6NBr3", "space_group": "Ibca", "property": "point defect", "of": {"defect": "Br on N's site", "site": ["N", "8a", 0, 0, 0]}, "method": {"name": "r²SCAN supercell at one k-point, searched from several starting structures in PBEsol, relaxed in VASP, given its energies by single points in our DFT code, corrected for its size, and set against HSE06's band edges", "program": "VASP 6.6.1 for the supercells' structures, with our DFT code for their energies, our DFT code for the band edges and the permittivity, and pydefect 0.10.1 for the correction", "known_error": "This sort of defect wasn't checked systematically, but donors' levels deeper than 0.1 eV were 0.4 eV from measured ones on average, and anion vacancies' 0.6 eV; formation energies were 0.5 eV off for Schottky and Frenkel pairs, nearly all in halides, and a like calculation of neutral oxygen vacancies was 0.8 eV off. All those tests but the oxygen vacancies' had VASP's energies for the supercells, and not our DFT code's. The cells weren't relaxed again in our DFT code, which would usually change the energies only slightly. A capture's relaxation and emission peak are more sensitive to that."}, "notes": ["Charges from +2 to 0 were calculated, in a supercell of 80 atoms whose images lie 11.4 Å apart. There, at one mean-value k-point, away from Γ, VASP relaxed twelve defect structures with PBEsol, and then, with r²SCAN, the best at each charge that the defect held. A relaxation stops, often at its first step in the second functional, once it is predicted to gain under 4 meV more in the first or 8 meV in the second, and that gain is counted. One that runs out of steps may have up to 50 meV left. The size correction (after Kumagai and Oba) uses a static permittivity of 8.0 to 8.2 by axis. Of two sites it is on the one that is lowest at a charge of +2, by 0.04 eV in PBEsol. Its other charges were started only there, and on another site its levels may differ.", "The remaining notes are on the crystal's structure and ground state.", "The gap in r²SCAN is typically 20 to 30% too narrow, by our tests."], "caution": "Some of these results are doubtful; see the notes after them.", "values": {"host_band_gap_eV": 3.49, "stable_charges": [2, 1, 0], "further_charges_may_be_stable": true, "transition_levels": [{"charges": "+2/+1", "above_valence_band_eV": 2.71, "below_conduction_band_eV": 0.78}, {"charges": "+1/0", "above_valence_band_eV": 3.31, "below_conduction_band_eV": 0.18}], "formation_energy_with_fermi_level_at_valence_band_top_eV": {"+2": -3.28, "+1": -0.57, "0": 2.74}, "formation_energy_with_fermi_level_in_mid_gap_eV": 0.21, "growth_for_these_energies": {"favours_the_defect": "most", "chemical_potentials_from_elements_at_0_K_eV": {"Br": -3.48, "N": -1.98}, "in_equilibrium_with": ["the phases into which the crystal would decompose, in its place", "elemental Li", "solid LiBr from the Materials Project", "solid Li₅NBr₂ from the Materials Project"]}, "opposite_growth": {"chemical_potentials_from_elements_at_0_K_eV": {"Br": -3.17, "N": -1.03}, "in_equilibrium_with": ["the phases into which the crystal would decompose, in its place", "N₂ gas at 1000 K and 1 bar", "solid LiBr from the Materials Project", "solid Li₅NBr₂ from the Materials Project"], "adds_to_formation_energy_eV": 0.63}, "unpaired_electrons": {"+2": 0, "+1": 1, "0": 0}, "capture_of_a_carrier": {"charge_before": 1, "captures": "hole", "zero_phonon_line_eV": 2.71, "relaxation_energy_eV": 1.51, "mean_phonon_energy_meV": 39, "huang_rhys_factor": 38.8, "classical_barrier_to_nonradiative_capture_eV": 0.24, "emission_peak_if_radiative_eV": 1.2, "emission_width_at_300_K_eV": 0.71}}, "structure": {"cell": {"a": 11.409, "b": 11.508, "c": 22.569}, "sites": [["Li", "16f", 0.0649, 0.1058, 0.0578], ["Li", "16f", 0.1066, 0.1114, 0.4646], ["Li", "16f", 0.1123, 0.0667, 0.9465], ["Li", "16f", 0.1358, 0.142, 0.2191], ["Li", "16f", 0.1462, 0.1792, 0.8067], ["Li", "16f", 0.1839, 0.1442, 0.6934], ["N", "8a", 0, 0, 0], ["N", "8b", 0.25, 0.25, 0.25], ["Br", "8c", 0.4713, 0, 0.25], ["Br", "8d", 0.25, 0.2306, 0], ["Br", "8e", 0, 0.25, 0.1368], ["Br", "8e", 0, 0.25, 0.3857], ["Br", "16f", 0.231, 0.0102, 0.127]], "relaxed_in": "r²SCAN", "starting_structure": "a calculated one from the Materials Project"}, "ground_state": {"method": "r²SCAN", "program": "our DFT code", "energy_above_hull_meV_per_atom": 8, "magnetic_order": "none"}, "notes_on_the_results": {"notes": ["Aligned by the mean electrostatic potential, HSE06's valence-band top lies 0.59 eV below r²SCAN's, and its conduction-band bottom 0.03 eV above r²SCAN's, whose gap is 2.86 eV with the supercell's settings. Unless it is said below, a deep level stays put while those edges move, so its depth changes by that edge's shift.", "The formation energies and levels are from single points in our DFT code with r²SCAN, at the same k-point, on the structures that VASP relaxed: the perfect cell's and the defect's at charges of +2, +1 and 0. The elements' energies are our DFT code's too, as the chemical potentials are. The structures, the spins, the orbitals that decide which states count and the relaxation that follows a capture are VASP's. So are r²SCAN's own gap and band edges above, and the energy by which the perfect crystal traps a carrier, which therefore compares only roughly with the energies here.", "At a charge of +2, it has 6 Li at 2.57 to 2.70 Å, where N had 6 Li at 1.93 Å, and 6 Li atoms have moved 0.7 to 0.8 Å away from the defect's site. At a charge of +1, with one unpaired electron and 69% of the atoms' spin on four Li and three Br, it has 6 Li at 2.44 to 2.81 Å, where N had 6 Li at 1.93 Å, and lies 0.4 Å off the site, and 5 Li atoms have moved 0.7 to 0.9 Å away from the defect's site. At a charge of 0, it has 5 Li at 2.41 to 2.77 Å, where N had 6 Li at 1.93 Å (of which 1 Li is now 3.06 Å away), and lies 0.5 Å off the site, and 5 Li atoms have moved 0.7 to 0.9 Å off their sites.", "These energies put the crystal 8 meV per atom above its competing phases of other formulas, which is within the functional's error, so it is taken as level with them, which narrows the chemical potentials' range or fixes them.", "At a charge of +1 the defect can capture a hole from the valence-band top, which frees 2.71 eV. The atoms then move, by 6.1 amu^½ Å in mass-weighted distance, and give 1.51 eV to phonons, so the emission peaks at 1.20 eV. Of that relaxation, 0.33 eV is the correction for the cell's size, mostly for the ions' polarisation beyond it. The motion and its forces are only those within the cell. By the forces that set off that motion, the phonons' mean energy is 39 meV, and so the Huang–Rhys factor is 39. That makes the band 0.57 eV wide at half its height in the cold, and 0.71 eV at 300 K. The two states' parabolas cross 0.24 eV up, which is the classical barrier to capture without light. Any error in HSE06's gap passes into these energies. Stiff modes rule the phonons' mean energy, so the Huang–Rhys factor is a lower bound. The hole is taken from its band's edge, though by this method it first traps itself in this crystal, by 0.74 eV, which would lower the zero-phonon line by as much. In our tests in GaN, this method's emission peaks were 0.15 to 0.9 eV too low.", "No run was made at a negative charge, since the search stops where PBEsol shows no level of the defect's own for more electrons, so such a state isn't ruled out.", "Br₂ and N₂ are taken as no richer than at 1000 K and 1 bar, and all else is at 0 K. With the Fermi level less than 1.64 eV above the valence-band top its energy is below zero, so it would form until it had pushed the Fermi level back. The supercell's shape and volume were held, and the strain around this Br reaches its images, so the formation energies may be too high or too low.", "Only the nearest neighbours are listed, so longer bonds may be left out. HSE06 often makes so wide a gap too narrow, by a few tenths of an eV or, in the widest, by over 2 eV, so levels may lie further from one edge or both than is given, and one just inside the true gap may be missed. The edges' error also passes into the formation energies of charged states, and of those with a shallow or localised carrier."]}, "run_times": {"this_property": ["Our DFT code, r²SCAN single point (80 atoms, 9 k-points): 12 s on 16 vCPUs (AMD EPYC).", "Our DFT code, HSE06 single point (80 atoms, 4 k-points): 5.3 min on 32 vCPUs (AMD EPYC).", "Our DFT code, r²SCAN single point with band energies (80 atoms, 16 k-points, bands at 4 k-points): 20 s on 16 vCPUs (AMD EPYC).", "Our DFT code, r²SCAN DFPT Γ-point phonons, permittivity and Born charges with their ground state (80 atoms, 16 k-points, further k-points of its own for the field's response): 9.6 min on 16 vCPUs (AMD EPYC).", "pydefect, finite-size charge corrections, 11 runs: 2 to 4 s each on 4 vCPUs, summing to 32 s.", "Our DFT code, r²SCAN single point, 4 runs (80 atoms, 1 k-point): from 36 s to 2.3 min (spin-polarised, charged cell) on 4 vCPUs (Intel Xeon), summing to 4.7 min.", "Its runs, timed or not, include those on the perfect crystal, and any on an element, but not those behind its hull of competing phases."]}}